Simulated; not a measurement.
{"series": "Core levels after a step on AlN(10-10), with one NH₂ on each top Al and one H on each top N: first a precursor of Al binds at N–H and loses Me as CH₄; and in this step N₂H₄ replaces the grafted group's Me with NHNH₂, releasing CH₄", "what_changes": "the rest of the precursor", "about": "These values are gathered from the members' own records, and the series may have further members that aren't given here. A pair of members is compared in the methods that have both. The methods disagree on it if two put it in opposite orders, each by more than any stated margin, and it's otherwise too close to tell if one is within that margin. Signs are counted likewise. A percentage is null where the mean size is within the margin. Agreement between methods doesn't show that they're right.", "quantities": [{"quantity": "Al 2p3/2 binding energy from the clean face's vacuum level, in eV", "methods_and_checks": ["Plane-wave PAW DFT in VASP 6.6.1, as the difference of total energies with and without a core hole, corrected on a surface for the hole's periodic images. Each functional takes the same structure, which r²SCAN+rVV10 in our DFT code relaxed, mostly from a learned potential's proposal. Each element's binding energies are tied to one measured line, so the functionals' agreement on their size shows little, and it's their changes between members that test them. The runs have a frozen core, and on our test molecules r²SCAN's 2p shifts of Al, Si, P and S were on average 6 to 7% larger than all-electron PySCF's, by up to 0.6 eV, and some metals' were off by as large a share or more. A small shift whose initial- and final-state parts nearly cancel can be off by a larger one. A member with unlike atoms of an element gives the sort that its note names. Unless the quantity names an element, that atom can be of another element from one member to the next, as the one that binds comes first. Outside metals each face has its own zero, its vacuum level, so a change of binding energy between faces includes that of their potentials, and spectra wouldn't show it as it stands. Members can differ in their site and coverage, and their own records have the known errors."], "members": [{"member": "AlMe₂(OiPr) monomer", "note": "2p3/2 of Al in C3H10AlN2O, bonded to O and N, and to 3 N of the surface; its sort is unchecked against measurements", "r²SCAN": 77.67, "HSE06": 77.61, "PBEsol": 77.43}, {"member": "AlMe₃ monomer", "note": "2p3/2 of Al in CH6AlN2, bonded to N and C, and to 2 N of the surface; its sort is unchecked against measurements", "r²SCAN": 77.3, "HSE06": 77.24, "PBEsol": 77.12}], "agreement": {"margin": 0.1, "all methods": {"on_each_member's_sign": {"agree": 2, "disagree": 0}, "on_each_pair's_order": {"agree": 1, "disagree": 0}}, "HSE06 against r²SCAN": {"on_each_member's_sign": {"agree": 2, "disagree": 0}, "on_each_pair's_order": {"agree": 1, "disagree": 0}, "mean_difference": -0.06, "mean_absolute_difference_as_percent_of_the_mean_size": 0.1, "mean_absolute_difference_in_changes_between_members_as_percent_of_their_mean_size": 0.0}, "PBEsol against r²SCAN": {"on_each_member's_sign": {"agree": 2, "disagree": 0}, "on_each_pair's_order": {"agree": 1, "disagree": 0}, "mean_difference": -0.21, "mean_absolute_difference_as_percent_of_the_mean_size": 0.3, "mean_absolute_difference_in_changes_between_members_as_percent_of_their_mean_size": 16.2}}}, {"quantity": "N 1s binding energy from the clean face's vacuum level, in eV", "methods_and_checks": ["Plane-wave PAW DFT in VASP 6.6.1, as the difference of total energies with and without a core hole, corrected on a surface for the hole's periodic images. Each functional takes the same structure, which r²SCAN+rVV10 in our DFT code relaxed, mostly from a learned potential's proposal. Each element's binding energies are tied to one measured line, so the functionals' agreement on their size shows little, and it's their changes between members that test them. The runs have a frozen core, and on our test molecules r²SCAN's 2p shifts of Al, Si, P and S were on average 6 to 7% larger than all-electron PySCF's, by up to 0.6 eV, and some metals' were off by as large a share or more. A small shift whose initial- and final-state parts nearly cancel can be off by a larger one. A member with unlike atoms of an element gives the sort that its note names. Unless the quantity names an element, that atom can be of another element from one member to the next, as the one that binds comes first. Outside metals each face has its own zero, its vacuum level, so a change of binding energy between faces includes that of their potentials, and spectra wouldn't show it as it stands. Members can differ in their site and coverage, and their own records have the known errors."], "members": [{"member": "AlMe₂(OiPr) monomer", "note": "1s of N in C3H10AlN2O, bonded to H, N and Al; its sort is unchecked against measurements", "r²SCAN": 402.75, "HSE06": 402.78, "PBEsol": 402.83}, {"member": "AlMe₃ monomer", "note": "1s of N in CH6AlN2, bonded to H, N and Al; its sort is unchecked against measurements", "r²SCAN": 402.32, "HSE06": 402.35, "PBEsol": 402.39}], "agreement": {"margin": 0.1, "all methods": {"on_each_member's_sign": {"agree": 2, "disagree": 0}, "on_each_pair's_order": {"agree": 1, "disagree": 0}}, "HSE06 against r²SCAN": {"on_each_member's_sign": {"agree": 2, "disagree": 0}, "on_each_pair's_order": {"agree": 1, "disagree": 0}, "mean_difference": 0.03, "mean_absolute_difference_as_percent_of_the_mean_size": 0.0, "mean_absolute_difference_in_changes_between_members_as_percent_of_their_mean_size": 0.0}, "PBEsol against r²SCAN": {"on_each_member's_sign": {"agree": 2, "disagree": 0}, "on_each_pair's_order": {"agree": 1, "disagree": 0}, "mean_difference": 0.075, "mean_absolute_difference_as_percent_of_the_mean_size": 0.0, "mean_absolute_difference_in_changes_between_members_as_percent_of_their_mean_size": 2.3}}}, {"quantity": "C 1s binding energy from the clean face's vacuum level, in eV", "methods_and_checks": ["Plane-wave PAW DFT in VASP 6.6.1, as the difference of total energies with and without a core hole, corrected on a surface for the hole's periodic images. Each functional takes the same structure, which r²SCAN+rVV10 in our DFT code relaxed, mostly from a learned potential's proposal. Each element's binding energies are tied to one measured line, so the functionals' agreement on their size shows little, and it's their changes between members that test them. The runs have a frozen core, and on our test molecules r²SCAN's 2p shifts of Al, Si, P and S were on average 6 to 7% larger than all-electron PySCF's, by up to 0.6 eV, and some metals' were off by as large a share or more. A small shift whose initial- and final-state parts nearly cancel can be off by a larger one. A member with unlike atoms of an element gives the sort that its note names. Unless the quantity names an element, that atom can be of another element from one member to the next, as the one that binds comes first. Outside metals each face has its own zero, its vacuum level, so a change of binding energy between faces includes that of their potentials, and spectra wouldn't show it as it stands. Members can differ in their site and coverage, and their own records have the known errors."], "members": [{"member": "AlMe₂(OiPr) monomer", "note": "1s of C in C3H10AlN2O, bonded to H, O and 2 C; its sort is unchecked against measurements", "r²SCAN": 290.9, "HSE06": 290.95, "PBEsol": 290.88}, {"member": "AlMe₃ monomer", "note": "1s of C in CH6AlN2, bonded to 3 H and Al; its sort is unchecked against measurements", "r²SCAN": 287.83, "HSE06": 287.87, "PBEsol": 287.87}], "agreement": {"margin": 0.1, "all methods": {"on_each_member's_sign": {"agree": 2, "disagree": 0}, "on_each_pair's_order": {"agree": 1, "disagree": 0}}, "HSE06 against r²SCAN": {"on_each_member's_sign": {"agree": 2, "disagree": 0}, "on_each_pair's_order": {"agree": 1, "disagree": 0}, "mean_difference": 0.045, "mean_absolute_difference_as_percent_of_the_mean_size": 0.0, "mean_absolute_difference_in_changes_between_members_as_percent_of_their_mean_size": 0.3}, "PBEsol against r²SCAN": {"on_each_member's_sign": {"agree": 2, "disagree": 0}, "on_each_pair's_order": {"agree": 1, "disagree": 0}, "mean_difference": 0.01, "mean_absolute_difference_as_percent_of_the_mean_size": 0.0, "mean_absolute_difference_in_changes_between_members_as_percent_of_their_mean_size": 2.0}}}, {"quantity": "shift from the substrate's own line, of a surface atom that the species has changed, in eV", "methods_and_checks": ["Plane-wave PAW DFT in VASP 6.6.1, as the difference of total energies with and without a core hole, corrected on a surface for the hole's periodic images. Each functional takes the same structure, which r²SCAN+rVV10 in our DFT code relaxed, mostly from a learned potential's proposal. Each element's binding energies are tied to one measured line, so the functionals' agreement on their size shows little, and it's their changes between members that test them. The runs have a frozen core, and on our test molecules r²SCAN's 2p shifts of Al, Si, P and S were on average 6 to 7% larger than all-electron PySCF's, by up to 0.6 eV, and some metals' were off by as large a share or more. A small shift whose initial- and final-state parts nearly cancel can be off by a larger one. A member with unlike atoms of an element gives the sort that its note names. Unless the quantity names an element, that atom can be of another element from one member to the next, as the one that binds comes first. Outside metals each face has its own zero, its vacuum level, so a change of binding energy between faces includes that of their potentials, and spectra wouldn't show it as it stands. Members can differ in their site and coverage, and their own records have the known errors."], "members": [{"member": "AlMe₂(OiPr) monomer", "note": "1s of surface N bonded to 3 Al, and to Al of the species; its sort is unchecked against measurements", "r²SCAN": -0.24, "HSE06": -0.24, "PBEsol": -0.22}, {"member": "AlMe₃ monomer", "note": "1s of surface N bonded to 3 Al, and to Al of the species; its sort is unchecked against measurements", "r²SCAN": 0.06, "HSE06": 0.07, "PBEsol": 0.06}], "agreement": {"margin": 0.1, "all methods": {"on_each_member's_sign": {"agree": 1, "disagree": 0, "too_close_to_tell": 1}, "on_each_pair's_order": {"agree": 1, "disagree": 0}}, "HSE06 against r²SCAN": {"on_each_member's_sign": {"agree": 1, "disagree": 0, "too_close_to_tell": 1}, "on_each_pair's_order": {"agree": 1, "disagree": 0}, "mean_difference": 0.005, "mean_absolute_difference_as_percent_of_the_mean_size": 3.3, "mean_absolute_difference_in_changes_between_members_as_percent_of_their_mean_size": 3.3}, "PBEsol against r²SCAN": {"on_each_member's_sign": {"agree": 1, "disagree": 0, "too_close_to_tell": 1}, "on_each_pair's_order": {"agree": 1, "disagree": 0}, "mean_difference": 0.01, "mean_absolute_difference_as_percent_of_the_mean_size": 6.7, "mean_absolute_difference_in_changes_between_members_as_percent_of_their_mean_size": 6.7}}}]}